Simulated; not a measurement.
{"formula": "Co2Ni5Pd4", "space_group": "C2/m", "property": "Bader charges", "method": {"name": "r²SCAN, with Bader's analysis of the density", "program": "our DFT code", "known_error": "In our tests on over 100 crystals, our DFT code's and VASP's mean charges of an element differed by 0.01 e in the median, and by about 0.3 e at most, in perchlorates, where our DFT code's match a calculation with all the electrons."}, "notes": ["Sites are numbered by element in the order of the structure's list, and are given only where an element's atoms differ by 0.05 e or more.", "A Bader charge is not an oxidation state: in a salt it's usually smaller, and in an alloy it also counts how the atoms share the space.", "Our own script averages the atoms' charges, and gives any maximum of the density on a bond between two like atoms of a non-metal or metalloid to those atoms.", "Electrons between the atoms, as in an electride, count as an atom's unless the density has a maximum there.", "The remaining notes are on the crystal's structure and ground state.", "r²SCAN puts the magnetic metals Cr, Fe and Co too low in energy beside many of their compounds, so one that has been made can seem unstable, most of all where that element is among its competing phases.", "r²SCAN can give a metal moments that are too large, or that the real one lacks, and can choose the wrong order."], "values": {"mean_charges_e": {"Co": 0.31, "Ni": 0.12, "Pd": -0.3}, "charges_of_unlike_sites_e": {"Ni1": 0.2, "Ni2": 0.12, "Ni3": 0.07, "Pd1": -0.27, "Pd2": -0.34}, "mean_basin_volumes_Å3": {"Co": 10.7, "Ni": 10.9, "Pd": 14.9}}, "structure": {"cell": {"a": 13.089, "b": 3.686, "c": 5.84, "beta": 105.86}, "sites": [["Co", "4i", 0.0836, 0, 0.4486], ["Ni", "2a", 0, 0, 0], ["Ni", "4i", 0.2736, 0, 0.376], ["Ni", "4i", 0.4546, 0, 0.2923], ["Pd", "4i", 0.177, 0, 0.8901], ["Pd", "4i", 0.3709, 0, 0.8142]], "relaxed_in": "r²SCAN", "starting_structure": "a calculated one from the Alexandria database"}, "ground_state": {"method": "r²SCAN", "program": "our DFT code", "energy_above_hull_meV_per_atom": 48, "magnetic_order": "ferromagnetic"}, "run_times": {"this_property": ["Our DFT code, r²SCAN single point with Bader charges (11 atoms, 756 k-points, spin-polarised): 91 s on 16 vCPUs (AMD EPYC)."]}}